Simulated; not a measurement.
{"formula": "ScPS4", "space_group": "P-1", "property": "infrared spectrum", "method": {"name": "r²SCAN+rVV10, from the harmonic vibrations at Γ and the Born charges, with the response to a field in r²SCAN", "program": "dft", "known_error": "In our tests of r²SCAN on 200 measured infrared and Raman lines of 41 crystals, half of the frequencies were within 1.6% and nine in ten within 7%, soft ones worst, but no intensity was compared with a measurement."}, "notes": ["By symmetry, the optical modes are 18Ag, seen in Raman spectra alone; and 15Au, seen in infrared spectra alone.", "The lines are at their harmonic, transverse frequencies. Stability away from Γ wasn't calculated. Intensities are areas, averaged over directions and for a mole of the formula as it's written. A relative one has the largest as 100, and is null where symmetry forbids the line. Only the main shares of the kinetic energy are given. A line with no motion named may still stretch bonds.", "The remaining notes are on the crystal's structure and ground state.", "The gap in r²SCAN+rVV10 is typically 20 to 30% too narrow, by our tests."], "caution": "Some of these results are doubtful; see the notes after them.", "values": {"infrared_active_lines": 15, "strongest_line_cm-1": 599, "its_intensity_km_per_mol": 464, "total_intensity_km_per_mol": 2347, "highest_polar_longitudinal_frequency_cm-1": 628, "lines": [{"frequency_cm-1": 98, "symmetry": "Ag", "relative_intensity": null, "raman_active": true, "kinetic_energy": "S 70%, P 16%"}, {"frequency_cm-1": 112, "symmetry": "Au", "relative_intensity": 4, "raman_active": false, "kinetic_energy": "S 87%", "motion": "turns PS₄ groups"}, {"frequency_cm-1": 114, "symmetry": "Ag", "relative_intensity": null, "raman_active": true, "kinetic_energy": "S 61%, Sc 25%", "motion": "shifts PS₄ groups"}, {"frequency_cm-1": 127, "symmetry": "Ag", "relative_intensity": null, "raman_active": true, "kinetic_energy": "S 61%, Sc 30%"}, {"frequency_cm-1": 134, "symmetry": "Au", "relative_intensity": 4, "raman_active": false, "kinetic_energy": "S 96%", "motion": "turns PS₄ groups"}, {"frequency_cm-1": 142, "symmetry": "Ag", "relative_intensity": null, "raman_active": true, "kinetic_energy": "S 62%, P 27%", "motion": "shifts PS₄ groups"}, {"frequency_cm-1": 153, "symmetry": "Ag", "relative_intensity": null, "raman_active": true, "kinetic_energy": "S 66%, Sc 24%"}, {"frequency_cm-1": 161, "symmetry": "Ag", "relative_intensity": null, "raman_active": true, "kinetic_energy": "S 48%, Sc 46%"}, {"frequency_cm-1": 182, "symmetry": "Au", "relative_intensity": 17, "raman_active": false, "kinetic_energy": "S 65%, Sc 26%", "motion": "stretches Sc–S"}, {"frequency_cm-1": 183, "symmetry": "Ag", "relative_intensity": null, "raman_active": true, "kinetic_energy": "S 89%", "motion": "turns PS₄ groups"}, {"frequency_cm-1": 188, "symmetry": "Au", "relative_intensity": 4, "raman_active": false, "kinetic_energy": "S 66%, Sc 21%", "motion": "bends PS₄ groups"}, {"frequency_cm-1": 201, "symmetry": "Au", "relative_intensity": 2, "raman_active": false, "kinetic_energy": "S 90%", "motion": "turns PS₄ groups"}, {"frequency_cm-1": 206, "symmetry": "Ag", "relative_intensity": null, "raman_active": true, "kinetic_energy": "S 63%, Sc 33%", "motion": "stretches Sc–S"}, {"frequency_cm-1": 220, "symmetry": "Au", "relative_intensity": 21, "raman_active": false, "kinetic_energy": "S 44%, Sc 42%", "motion": "stretches Sc–S"}, {"frequency_cm-1": 224, "symmetry": "Ag", "relative_intensity": null, "raman_active": true, "kinetic_energy": "S 67%, Sc 32%", "motion": "stretches Sc–S"}, {"frequency_cm-1": 241, "symmetry": "Au", "relative_intensity": 80, "raman_active": false, "kinetic_energy": "Sc 67%, S 28%", "motion": "stretches Sc–S"}, {"frequency_cm-1": 256, "symmetry": "Au", "relative_intensity": 26, "raman_active": false, "kinetic_energy": "S 80%", "motion": "bends PS₄ groups"}, {"frequency_cm-1": 257, "symmetry": "Ag", "relative_intensity": null, "raman_active": true, "kinetic_energy": "S 70%, Sc 27%", "motion": "stretches Sc–S"}, {"frequency_cm-1": 265, "symmetry": "Ag", "relative_intensity": null, "raman_active": true, "kinetic_energy": "S 85%", "motion": "bends PS₄ groups"}, {"frequency_cm-1": 283, "symmetry": "Ag", "relative_intensity": null, "raman_active": true, "kinetic_energy": "S 85%", "motion": "bends PS₄ groups"}, {"frequency_cm-1": 292, "symmetry": "Au", "relative_intensity": 1, "raman_active": false, "kinetic_energy": "S 95%", "motion": "bends PS₄ groups"}, {"frequency_cm-1": 296, "symmetry": "Au", "relative_intensity": 69, "raman_active": false, "kinetic_energy": "S 78%", "motion": "bends PS₄ groups"}, {"frequency_cm-1": 310, "symmetry": "Ag", "relative_intensity": null, "raman_active": true, "kinetic_energy": "S 77%, Sc 20%", "motion": "bends PS₄ groups"}, {"frequency_cm-1": 315, "symmetry": "Ag", "relative_intensity": null, "raman_active": true, "kinetic_energy": "S 81%", "motion": "bends PS₄ groups"}, {"frequency_cm-1": 338, "symmetry": "Au", "relative_intensity": 31, "raman_active": false, "kinetic_energy": "S 67%, Sc 31%", "motion": "bends PS₄ groups"}, {"frequency_cm-1": 425, "symmetry": "Ag", "relative_intensity": null, "raman_active": true, "kinetic_energy": "S 99%", "motion": "stretches P–S symmetrically"}, {"frequency_cm-1": 427, "symmetry": "Au", "relative_intensity": 0, "raman_active": false, "kinetic_energy": "S 100%", "motion": "stretches P–S symmetrically"}, {"frequency_cm-1": 520, "symmetry": "Au", "relative_intensity": 87, "raman_active": false, "kinetic_energy": "P 60%, S 40%", "motion": "stretches P–S antisymmetrically"}, {"frequency_cm-1": 531, "symmetry": "Ag", "relative_intensity": null, "raman_active": true, "kinetic_energy": "P 59%, S 40%", "motion": "stretches P–S antisymmetrically"}, {"frequency_cm-1": 557, "symmetry": "Au", "relative_intensity": 58, "raman_active": false, "kinetic_energy": "P 59%, S 38%", "motion": "stretches P–S antisymmetrically"}, {"frequency_cm-1": 559, "symmetry": "Ag", "relative_intensity": null, "raman_active": true, "kinetic_energy": "P 60%, S 38%", "motion": "stretches P–S antisymmetrically"}, {"frequency_cm-1": 599, "symmetry": "Au", "relative_intensity": 100, "raman_active": false, "kinetic_energy": "P 61%, S 38%", "motion": "stretches P–S antisymmetrically"}, {"frequency_cm-1": 606, "symmetry": "Ag", "relative_intensity": null, "raman_active": true, "kinetic_energy": "P 61%, S 37%", "motion": "stretches P–S antisymmetrically"}]}, "structure": {"cell": {"a": 6.199, "b": 6.452, "c": 6.679, "alpha": 85.72, "beta": 88.61, "gamma": 81.59}, "sites": [["Sc", "2i", 0.2055, 0.1967, 0.0648], ["P", "2i", 0.3095, 0.7653, 0.8086], ["S", "2i", 0.0836, 0.0285, 0.745], ["S", "2i", 0.1162, 0.5366, 0.7827], ["S", "2i", 0.403, 0.7817, 0.0998], ["S", "2i", 0.4229, 0.2612, 0.3677]], "relaxed_in": "r²SCAN+rVV10", "starting_structure": "a calculated one from the Materials Project"}, "ground_state": {"method": "r²SCAN+rVV10", "program": "dft", "energy_above_hull_meV_per_atom": 0, "magnetic_order": "none"}, "notes_on_the_results": {"notes": ["The second strongest line, at 520 cm⁻¹, is 87% as strong as the strongest, so a small error could make them change places.", "The Born charges, as means over directions and each element's atoms, are 3.10 for Sc, 2.58 for P and −1.42 for S."]}, "run_times": {"this_property": ["r²SCAN+rVV10 finite-difference Γ-point phonons with their ground state (12 atoms, 60 k-points): 1.9 min on 16 vCPUs (AMD EPYC).", "r²SCAN DFPT permittivity and Born charges with their ground state (12 atoms, 60 k-points, 60-point k-mesh for the density and further k-points of its own for the field's response): 40 s on 16 vCPUs (AMD EPYC).", "Together these used 42 vCPU-minutes."]}}